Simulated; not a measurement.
{"title": "The residual resistivity of CuAl2 (θ phase) with Pt on sites of Cu, 11.9 for each 100 of all its sites, which is 36% of its Cu sites", "composition, at.%": {"Cu": 21.4, "Al": 66.7, "Pt": 11.9}, "the perfect crystal": "CuAl2 (θ phase), I4/mcm (140)", "series": ["The residual resistivity of CuAl2 (θ phase) with Pt on sites of Cu", "The residual resistivity of CuAl2 (θ phase) with defects, about 12 for each 100 of all the crystal's sites", "The residual resistivity of aluminides with Pt on sites of the other element, about 12 for each 100 of all the crystal's sites"], "method": "The Kubo–Greenwood formula, summed by our own script on the levels and velocities of plane-wave PAW DFT in VASP 6.6.1, in r²SCAN, PBEsol and LDA, all on structures that PBEsol relaxed at 400 eV on 2×2×2 k-points. Each method has one self-consistent run on each cell, on 8 other inequivalent k-points, at 400 eV, with a Gaussian smearing of 0.1 eV and the PBE PAW datasets Al, Cu and Pt. The runs have no spin, and no moments were tried. A periodic cell conducts perfectly by itself, so each one's conductivity, as a mean over directions, was summed with an added scattering rate η of 0.1 to 0.5 eV (a Lorentzian's half width), and fitted to 1/(ρ + aη) + cη. The result is the cells' mean ρ, and the extrapolation is our own. The atoms are at rest, so it leaves out phonons, as well as grain boundaries, surfaces, spin–orbit coupling and localisation beyond the cell.", "structures found by": "Three supercells of different shapes each had 70 Cu and 140 Al sites. In each, 25 random Cu atoms were replaced by Pt. Each cell was shaken and relaxed on the learned potential PET-MAD, and PBEsol then relaxed its atoms and its cell. The disorder is frozen in, and wasn't annealed. We didn't calculate whether the crystal would hold so much, or would hold it in this form, so a real film may instead have other defects, clusters or a second phase.", "our tests": "We compared about 680 of our results with about 3 defects for each 100 sites, in PBEsol, with the dilute limit by another method and program, which they needn't match exactly. In hosts with ample carriers, about 530 defects with no spin gave a median of 0.99 times that limit, with four fifths between 0.78 and 1.22 times, and all between 0.3 and 2.5. Another 70 weak scatterers, whose limit is under 5 µΩ·cm, gave 0.8 to 2.3 times, and 34 that were run with spin 0.2 to 1.9. In semimetals and other hosts with few carriers, 46 gave 0.1 to 3.3 times. That leaves out the cases that we call unresolved and ten whose guests lay in another place, and no larger amount was compared. The functionals share these errors, so their spread is no bound on them.", "lab check": "This method narrowly passed its lab check on crystals. r²SCAN (or PBEsol, for three with moments) was off by a factor of 1.32 on average, where our limit for passing is 1.35, against the measured residual resistivities of 21 crystals with 2 to 26% of vacancies or solutes. It gave 0.6 to 1.3 times the measured value, but 3.5 times for one nitride whose perfect crystal is unstable. It put in the right order all ten pairs that differ only in amount, and whose measured values differ by over 20%. None had interstitials or exchanged atoms, and none was of NiAl, TiN, Ru, Mo, Rh or Ir.", "results": {"r²SCAN": {"the residual resistivity, in µΩ·cm": 17.7, "the same from each cell alone, µΩ·cm": [19.3, 16.1, 17.6], "the same from η of 0.2 to 0.6 eV, µΩ·cm": 19.4, "the same for the perfect crystal, which should give zero, µΩ·cm": 0.8, "states at the Fermi level, per eV and atom": 0.34, "the perfect crystal's states there": 0.29}, "PBEsol": {"the residual resistivity, in µΩ·cm": 16.5, "the same from each cell alone, µΩ·cm": [18.3, 14.9, 16.3], "the same from η of 0.2 to 0.6 eV, µΩ·cm": 18.2, "the same for the perfect crystal, which should give zero, µΩ·cm": 0.7, "states at the Fermi level, per eV and atom": 0.36, "the perfect crystal's states there": 0.31}, "LDA": {"the residual resistivity, in µΩ·cm": 16.2, "the same from each cell alone, µΩ·cm": [18.1, 14.6, 16.0], "the same from η of 0.2 to 0.6 eV, µΩ·cm": 17.9, "the same for the perfect crystal, which should give zero, µΩ·cm": 0.7, "states at the Fermi level, per eV and atom": 0.36, "the perfect crystal's states there": 0.31}}, "the methods' range, as % of their mean": 9, "the resistivity over the number of defects for each 100 of all the sites, µΩ·cm": {"r²SCAN": 1.5, "PBEsol": 1.4, "LDA": 1.4}, "each element's rough share of the states at the Fermi level within the atoms' spheres, in r²SCAN, %": {"Cu": 32, "Al": 41, "Pt": 27}, "the relaxed cells, in PBEsol": {"density, g/cm³": 6.05, "the perfect crystal's density, g/cm³": 4.49, "swelling over the perfect crystal with as many sites, % by volume (unsure by 0.5 points or more)": 3.9, "the largest principal strain of any cell against the perfect crystal, at equal volumes, % (unsure by up to 2 points)": 1.2, "rms move of the atoms from their sites, Å": 0.07, "shortest and typical distance from an atom of the first element to the nearest of the second, Å": {"Pt–Pt": [2.57, 3.75], "Pt–Cu": [2.38, 2.49], "Pt–Al": [2.53, 2.57], "Cu–Cu": [2.29, 2.39], "Cu–Al": [2.5, 2.54], "Al–Al": [2.68, 2.7]}}, "the first cell": {"vectors, Å": [[-12.072, -6.026, 4.9], [-6.044, 12.044, -4.93], [-3.06, -9.086, -12.407]], "atoms, Å": [["Al", -17.17, -2.09, -9.97], ["Al", -16.07, -7.03, -7.6], ["Al", -16.1, -5.09, -9.97], ["Al", -17.17, -4.0, -7.58], ["Al", -14.17, 0.91, -12.39], ["Al", -13.07, -4.01, -10.02], ["Al", -13.07, -2.1, -12.41], ["Al", -14.18, -1.0, -9.94], ["Al", -5.12, -8.11, -9.86], ["Al", -10.05, -1.0, -12.42], ["Al", -10.05, 0.91, -14.78], ["Al", -11.16, 2.03, -12.34], ["Al", -14.16, -5.1, -7.56], ["Al", -13.05, -10.03, -5.08], ["Al", -13.08, -8.12, -7.58], ["Al", -14.12, -7.01, -5.07], ["Al", -11.15, -2.1, -9.92], ["Al", -10.01, -6.98, -7.5], ["Al", -10.05, -5.1, -10.02], ["Al", -11.15, -4.0, -7.58], ["Al", -8.14, 0.92, -12.39], ["Al", -7.04, -4.05, -9.93], ["Al", -7.03, -2.12, -12.46], ["Al", -8.15, -0.97, -10.03], ["Al", -8.08, -5.09, -7.5], ["Al", -13.05, 2.02, -9.86], ["Al", -7.02, -8.1, -7.44], ["Al", -8.11, -7.01, -4.92], ["Al", -5.12, -2.12, -10.08], ["Al", -4.05, -7.01, -7.38], ["Al", -4.05, -5.09, -9.98], ["Al", -5.12, -4.03, -7.5], ["Al", -11.15, -8.11, -4.94], ["Al", -16.11, -1.0, -7.45], ["Al", -16.1, 0.9, -9.88], ["Al", -17.21, 2.01, -7.35], ["Al", -14.16, 0.87, -7.34], ["Al", -13.05, -4.01, -5.05], ["Al", -13.08, -2.07, -7.48], ["Al", -14.12, -1.0, -5.0], ["Al", -11.14, 3.95, -9.88], ["Al", -10.05, -0.98, -7.51], ["Al", -10.06, 0.94, -9.89], ["Al", -11.11, 2.02, -7.43], ["Al", -2.1, -5.13, -7.41], ["Al", -7.05, 2.03, -9.97], ["Al", -7.03, 3.94, -12.26], ["Al", -8.17, 5.04, -9.8], ["Al", -11.15, -2.09, -5.05], ["Al", -10.01, -7.0, -2.43], ["Al", -10.04, -5.12, -5.06], ["Al", -11.1, -3.98, -2.52], ["Al", -8.11, 0.93, -7.5], ["Al", -6.99, -3.99, -5.07], ["Al", -7.01, -2.09, -7.55], ["Al", -8.12, -0.96, -5.06], ["Al", -17.19, -2.12, -4.96], ["Al", -3.98, -0.96, -7.56], ["Al", -16.04, -5.11, -5.12], ["Al", -5.12, 2.03, -7.53], ["Al", -5.08, -2.09, -5.0], ["Al", -10.06, 5.0, -7.44], ["Al", -4.03, -5.07, -5.0], ["Al", -5.09, -4.0, -2.47], ["Al", -14.15, -5.09, -2.52], ["Al", -19.11, 2.06, -4.96], ["Al", -13.04, -8.12, -2.55], ["Al", -2.1, -1.0, -4.96], ["Al", -17.16, 3.94, -4.91], ["Al", -16.06, -0.99, -2.48], ["Al", -16.05, 0.89, -4.82], ["Al", -17.15, 2.03, -2.36], ["Al", -8.1, -5.08, -2.54], ["Al", -13.03, 2.03, -4.89], ["Al", -13.03, 3.94, -7.38], ["Al", -14.13, 5.05, -4.91], ["Al", -14.14, 0.93, -2.41], ["Al", -13.07, -3.97, -0.05], ["Al", -13.03, -2.11, -2.49], ["Al", -14.14, -0.96, -0.03], ["Al", -11.13, 3.94, -4.97], ["Al", -10.02, -1.0, -2.51], ["Al", -10.03, 0.95, -4.97], ["Al", -11.12, 2.04, -2.49], ["Al", -8.15, 6.94, -7.29], ["Al", -7.03, 2.05, -4.99], ["Al", -7.05, 3.94, -7.38], ["Al", -8.1, 5.02, -4.95], ["Al", -11.14, -2.06, 0.0], ["Al", -16.04, 5.09, -2.46], ["Al", -10.01, -5.09, -0.03], ["Al", -11.13, -3.95, 2.4], ["Al", -8.15, 0.96, -2.52], ["Al", -6.96, -3.98, -0.06], ["Al", -7.02, -2.12, -2.56], ["Al", -8.16, -0.92, -0.04], ["Al", -5.1, 3.95, -4.92], ["Al", -3.98, -0.99, -2.48], ["Al", -3.98, 0.93, -4.95], ["Al", -5.09, 2.06, -2.46], ["Al", -2.11, 0.94, -2.45], ["Al", -6.99, 8.07, -4.9], ["Al", -7.0, 9.94, -7.38], ["Al", -2.03, -0.95, 0.06], ["Al", -14.1, 6.96, -2.48], ["Al", -13.03, 2.04, 0.03], ["Al", -13.01, 3.96, -2.43], ["Al", -17.17, -4.01, -12.39], ["Al", -5.06, -2.08, 0.01], ["Al", -10.01, 5.06, -2.48], ["Al", -10.0, 6.96, -4.95], ["Al", -11.1, 8.06, -2.46], ["Al", -14.17, -5.11, -12.43], ["Al", -13.11, -10.02, -9.98], ["Al", -10.06, 0.99, -0.04], ["Al", -14.19, -7.03, -10.01], ["Al", -8.11, 6.97, -2.47], ["Al", -7.03, 2.08, -0.09], ["Al", -7.03, 3.96, -2.5], ["Al", -11.17, -4.02, -12.43], ["Al", -17.16, 3.98, 0.02], ["Al", -3.97, 5.09, -2.46], ["Al", -16.06, 0.96, 0.02], ["Al", -8.14, -1.01, -14.89], ["Al", -11.16, -8.13, -10.01], ["Al", -16.06, -1.01, -12.44], ["Al", -10.01, -11.14, -9.99], ["Al", -11.16, -10.0, -7.5], ["Al", -8.15, -5.12, -12.36], ["Al", -7.03, -10.02, -9.98], ["Al", -3.94, 0.95, 0.0], ["Al", -8.12, -7.02, -9.95], ["Al", -17.18, -8.13, -9.97], ["Al", -4.02, -7.03, -12.37], ["Al", -13.05, -2.04, 2.47], ["Al", -5.1, -4.02, -12.4], ["Al", -14.2, -11.12, -7.56], ["Al", -19.08, -4.0, -9.92], ["Al", -19.13, -2.13, -12.45], ["Al", -14.19, -12.99, -5.0], ["Cu", -18.15, -6.06, -8.79], ["Cu", -6.06, -0.05, -11.36], ["Cu", -15.13, -3.07, -11.18], ["Cu", -15.1, -3.06, -8.75], ["Cu", -12.12, -0.03, -13.7], ["Cu", -15.13, -9.06, -6.32], ["Cu", -15.13, -9.08, -3.94], ["Cu", -12.11, -6.06, -8.88], ["Cu", -9.07, -3.04, -11.12], ["Cu", -9.09, -3.05, -8.75], ["Cu", -6.05, -6.07, -8.69], ["Cu", -6.09, -6.06, -6.2], ["Cu", -15.13, -3.05, -6.35], ["Cu", -12.12, -0.03, -8.62], ["Cu", -12.08, -0.03, -6.26], ["Cu", -9.09, 2.98, -11.09], ["Cu", -9.08, 2.97, -8.65], ["Cu", -12.09, -6.05, -1.19], ["Cu", -9.09, -3.02, -6.39], ["Cu", -6.05, -6.06, -3.75], ["Cu", -12.09, 5.99, -6.28], ["Cu", -6.09, 6.0, -8.46], ["Cu", -6.04, 5.99, -6.12], ["Cu", -15.08, 2.98, -6.07], ["Cu", -15.12, -3.03, -1.29], ["Cu", -12.1, -0.02, -1.18], ["Cu", -9.09, 2.99, -6.19], ["Cu", -9.06, 3.0, -3.74], ["Cu", -12.09, -6.02, 1.11], ["Cu", -9.06, -3.01, 1.27], ["Cu", -6.04, -0.03, -1.29], ["Cu", -9.07, 9.03, -6.04], ["Cu", -9.03, 9.03, -3.67], ["Cu", -15.07, 3.01, -1.11], ["Cu", -18.15, -6.07, -11.17], ["Cu", -12.07, 6.02, -1.17], ["Cu", -12.08, 0.0, 1.21], ["Cu", -15.13, -9.08, -8.76], ["Cu", -9.09, 3.0, -1.29], ["Cu", -12.12, -6.07, -11.25], ["Cu", -6.06, 6.02, -3.76], ["Cu", -12.09, -12.09, -8.85], ["Cu", -3.04, 3.01, -1.13], ["Cu", -6.09, -6.07, -11.15], ["Cu", -9.09, 2.99, -13.46], ["Pt", -12.11, -0.05, -11.16], ["Pt", -12.09, -6.05, -6.38], ["Pt", -9.09, -9.06, -6.15], ["Pt", -15.11, 2.94, -8.49], ["Pt", -18.18, -0.06, -8.68], ["Pt", -18.13, -0.03, -6.03], ["Pt", -15.1, -3.04, -3.8], ["Pt", -12.07, -6.05, -3.68], ["Pt", -9.06, -3.05, -3.9], ["Pt", -6.06, -0.07, -8.9], ["Pt", -6.04, -0.01, -6.27], ["Pt", -3.05, -3.03, -6.35], ["Pt", -3.03, -3.07, -3.64], ["Pt", -15.12, 3.0, -3.62], ["Pt", -3.03, 3.02, -3.67], ["Pt", -12.08, -0.04, -3.71], ["Pt", -12.09, -6.02, 3.59], ["Pt", -9.06, -3.02, -1.2], ["Pt", -6.07, -0.01, -3.67], ["Pt", -12.05, 6.02, -3.73], ["Pt", -9.11, -3.08, -13.64], ["Pt", -12.11, -12.1, -6.39], ["Pt", -9.12, -9.07, -11.32], ["Pt", -9.09, -9.08, -8.73], ["Pt", -9.08, 2.97, -15.95]]}, "run_times": ["relaxations with the learned potential PET-MAD, and not DFT, 4 runs (210 atoms): 40 to 45 s each on 4 vCPUs (AMD EPYC).", "PBEsol relaxation, in VASP, 4 runs (210 atoms): 405 to 4,147 s each on 32 vCPUs (AMD EPYC, Intel Xeon).", "r²SCAN single point with optical matrix elements, in VASP, 6 runs (210 atoms): 1,344 to 3,797 s each on 32 vCPUs (AMD EPYC, Intel Xeon).", "PBEsol single point with optical matrix elements, in VASP, 6 runs (210 atoms): 1,406 to 2,141 s each on 32 vCPUs (AMD EPYC, Intel Xeon).", "LDA single point with optical matrix elements, in VASP, 6 runs (210 atoms): 1,351 to 4,371 s each on 32 vCPUs (AMD EPYC, Intel Xeon)."]}